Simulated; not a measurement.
{"formula": "SrAm2Ti2O7", "space_group": "I4/mmm", "property": "magnetic ordering temperature, exchange couplings and magnons", "method": {"name": "r²SCAN linear response, with a classical Monte Carlo", "program": "The DFT code and UppASD 6.0.2", "known_error": "Our tests had too few crystals with such spins to give its error, but a weak ferromagnet's temperature can be over ten times too high."}, "notes": ["These values belong to the calculated collinear order, which may well not be the real one, and another order would have others.", "The spins are turned slightly, with all the electrons free to relax, and the energy is mapped on E = −Σ J e·e over pairs of unit vectors, so a positive J favours parallel spins.", "The response is on a k-mesh of 324 points, with 252 empty bands and a smearing of 0.1 eV.", "The response leaves out the U with which the crystal was relaxed.", "The Curie–Weiss temperature is much rougher than an ordering temperature, and can have the wrong sign where couplings compete.", "The remaining notes are on the crystal's structure and ground state.", "Nearly all the compounds of Am from which the hull is built are copies of like elements' compounds, so a missing competing phase is likelier than usual.", "A partly filled 5f shell has several states in r²SCAN, and a calculation can end in one that is up to 0.1 eV per atom above the lowest, with another gap and another ranking of the magnetic orders. In our tests against measurement, r²SCAN bound trivalent americium too weakly, by about 0.8 eV for each Am atom, and tetravalent by 0.4. So it can make americium divalent where it really isn't.", "The ground state's moments on americium are the spins alone, without the orbital moments that spin–orbit coupling brings. In trivalent americium, the usual kind, the orbital moment cancels the spin, so americium may really have no moment.", "r²SCAN puts the filled 5f levels of americium too high and the empty ones too low, which can close a gap.", "r²SCAN+U can choose the wrong magnetic order, or give one to a crystal that really has none."], "caution": "Some of these results are doubtful; see the notes after them.", "values": {"neel_temperature_K": null}, "structure": {"cell": {"a": 3.919, "c": 20.02}, "sites": [["Sr", "2a", 0, 0, 0], ["Am", "4e", 0, 0, 0.1833], ["Ti", "4e", 0, 0, 0.4009], ["O", "2b", 0, 0, 0.5], ["O", "4e", 0, 0, 0.302], ["O", "8g", 0, 0.5, 0.0991]], "relaxed_in": "r²SCAN+U (U = 1.4 eV on Ti)", "starting_structure": "a guess, made by putting other elements into another crystal's structure, with its cell estimated from like compounds, by learned potentials and a fit to DFT's volumes"}, "ground_state": {"method": "r²SCAN+U", "program": "dft", "energy_above_hull_meV_per_atom": 0, "magnetic_order": "antiferromagnetic"}, "notes_on_the_results": {"notes": ["Because of the f moments of Am, none of the figures below is given as a value.", "An oxide or a halide without a gap is often a false metal, whose couplings can be far from the real crystal's.", "In this calculation it is a metal. Its spins are Am 6.89 μB, with what they induce around them. Spin–orbit coupling is left out, and the functional describes the f moments of Am badly, so what follows may be far from the truth.", "The chief couplings in meV, each with the first atom's number of such neighbours and how their spins lie: Am–Am −2.48 (2 at 3.85 Å, opposed), −0.88 (2 at 3.85 Å, parallel), −1.68 (4 at 3.92 Å, opposed), +3.22 (2 at 5.54 Å, parallel), +2.41 (2 at 5.54 Å, parallel), −0.08 (8 at 6.75 Å, half opposed), −0.41 (1 at 7.34 Å, opposed), +0.13 (4 at 8.32 Å, parallel).", "All of one atom's couplings add up to: Am +22.3 meV. In such a sum each counts as positive where it favours this order. The model fades them out between 7 and 14 Å, and each sum is of the faded ones, though the chief couplings are given whole. Pairs that the crystal's symmetry relates have different couplings in this order, which no Heisenberg model on a rigid lattice would give. The couplings are therefore averaged for all but the magnons, and then add up to: Am +18.7 meV. In the model, parallel spins lie 10 meV per spin above this order, with the structure held.", "This order isn't quite stable in the model, but cooling it in UppASD finds nothing that is lower by a thousandth of its energy.", "In a classical Monte Carlo (UppASD) it orders at 46 K, against 72 K in mean field. In one direction its order has next to no stiffness, since its layers or chains are hardly coupled or since couplings cancel, and a lone layer or chain of such spins never quite orders. So the Monte Carlo's figure is only an estimate: the temperature at which the order spreads across the finite sample that was simulated, or across one of its layers. Whether and where the real crystal orders would depend on its anisotropy and on quantum fluctuations, which are left out. The Curie–Weiss temperature is −8.6 K.", "Magnons, by UppASD's linear spin-wave theory without anisotropy: their band is 9.8 meV wide, and long waves travel at 2.5 km/s in the fastest direction and 1.3 in the slowest. The higher magnons would be broadened by the electrons' spin flips.", "The remaining notes are on the crystal's structure and ground state.", "The crystal comes out as a metal with its U, which suits insulators: a U favours moments, and an order of charges or orbitals that would open a gap can be missed.", "Spin–orbit coupling takes the ground state's density of states at the Fermi level from 0.14 to 0.35 per eV per atom."]}, "run_times": {"this_property": ["r²SCAN single point (24 atoms, 48 k-points, spin-polarised, light settings): 62 s on 4 vCPUs (Intel Xeon).", "r²SCAN single point with exchange couplings (24 atoms, 324 k-points, spin-polarised): 73 min on 32 vCPUs (Intel Xeon).", "UppASD, classical Heisenberg Monte Carlo temperature scan with the model's ground state and spin waves (4 spins and 276 couplings per cell, supercells of some thousands of spins): 47 s on 16 vCPUs (AMD EPYC).", "Together these used 39 vCPU-hours."]}}